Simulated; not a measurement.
{"property": "how strain changes a hop's barrier", "host": "bixbyite Sc2O3", "formula": "Sc2O3", "defect": "Be on a site of Sc paired with a vacancy of Sc", "symbol": "Be_Sc–v_Sc", "method": "Plane-wave PAW DFT, in a supercell of 160 sites with one k-point away from Γ, Gaussian smearing of 0.01 eV and no symmetry, at 0 K and without vibrations, dispersion or spin–orbit coupling. The starts are the lowest form and the highest saddle of the lowest path for long-range travel that a search with elastic bands had found in r²SCAN, without strain and with an older build. That path keeps the vacancy within 4.8 Å of the guest. r²SCAN relaxed the atoms to 0.005 eV/Å without strain, and to 0.01 at each strain of the series. The saddle, to twice those forces, came from a minimum-mode search that tested its curvature and order once but not its ends, and was mostly followed by relaxations across that mode and our own Newton steps along it. HSE06 and PBEsol each moved the atoms again, without strain. Each method has its own lattice and elastic constants, and its cutoff's middle is 570 eV in r²SCAN, 510 eV in HSE06 and 510 eV in PBEsol. Each relaxed cell was searched for lower electronic states. A strained one starts from the unstrained structure and magnetic order, so another form may come lower under strain. Dipoles come from the stress less the perfect supercell's, averaged over the defect's own symmetry. Charged formation energies have Kumagai and Oba's correction, with r²SCAN's static permittivity and its slope in the strain. Their dipoles take the band edge's own slope, in place of the program's estimated offset. A barrier is a plain difference of energies.", "known_error": "This kind missed its check against measurements. The main methods missed five measured migration volumes, all small, by 93% of their mean size on average. Only one was in a host with a gap, germanium, where r²SCAN has the right sign but over twice the size. No saddle's anisotropy was checked. A migration volume can depend on the supercell's size, mostly in oxides and Ge. In r²SCAN a larger supercell changed 13 of 77 migration volumes by over 10% and 0.5 Å³, with a median of 19% among those. Ten of them were among the 32 in oxides, and two among the five in Ge.", "definitions": "Strain and stress are positive in tension. The conventional cell's a lies along x and its b in the plane of x and y, and tensors are listed as xx, yy, zz, yz, xz and xy. The elastic dipole is minus the formation energy's slope in the strain, with the atoms' chemical potentials fixed. The relaxation volume is that energy's slope in the pressure, where 1 Å³ is 6.24 meV/GPa. It's the crystal's change of volume at a fixed number of sites. An atom's listed neighbours are only its nearest, and may leave out bonds that are over about a tenth longer. So these volumes and the series leave out the new site that a vacancy's atom may take elsewhere, which its formation volume and enthalpy would include. A charged defect's values depend on where its electrons go, and have the Fermi level tied to the valence band's top unless they name the conduction band. Where a strain splits either edge, dipoles and slopes take its mean. The barrier is the saddle's energy over the lowest form's, which needn't lie beside it, and leaves out the defect's formation. The migration dipole is the saddle's less the mean over the lowest form's orientations, and a positive migration volume means that pressure raises the barrier. Under biaxial strain the crystal is a film on the named plane with a free face, and under uniaxial stress a bar along the named direction with free sides, both by linear elasticity. Slopes are for the printed orientation under each equivalent plane or direction. The series takes at each sign the one that lowers the energy most, as if the defect could turn, and does so for the form and the saddle separately, so it gives the easiest copy of this hop, which needn't be enough for long-range travel. The barrier's slopes hold only while a strain splits the lowest form's orientations by less than kT.", "notes": ["The guest and the vacancy have formal charges of one sign, so the pair may not stay together.", "Another saddle on the path lay within 0.15 eV of this one, and could become the highest under strain.", "Another form lay within 0.15 eV of the lowest, and could fall below it under strain.", "This charge needn't be the stable one at a given Fermi level.", "In r²SCAN the correction for the charge's images gives +5 Å³ of the relaxation volume of the lowest form, which is less sure for that.", "In r²SCAN the correction for the charge's images gives +5 Å³ of the relaxation volume of the saddle, which is less sure for that."], "host_crystal": {"space_group": "Ia-3", "a_b_c_Å": {"r²SCAN": [9.834, 9.834, 9.834], "HSE06": [9.825, 9.825, 9.825], "PBEsol": [9.788, 9.788, 9.788]}, "volume_per_atom_Å3": {"r²SCAN": 11.89, "HSE06": 11.85, "PBEsol": 11.72}, "bulk_modulus_GPa": {"r²SCAN": 182, "HSE06": 182, "PBEsol": 179}, "elastic_constants_in_r²SCAN_GPa": {"C11": 288, "C12": 129, "C44": 93}, "band_gap_eV": {"r²SCAN": 4.44, "HSE06": 5.71, "PBEsol": 3.86}, "gap_under_pressure_meV_per_GPa": {"r²SCAN": 8.3, "HSE06": 8.1, "PBEsol": 6.1}}, "lowest_form": {"charge": -4, "net_spin_μB": 0, "structure_in_r²SCAN": {"point_group_within_0.1_Å": "1", "in_words": "One Be has 3 O at 1.54 to 1.65 Å, and lies 0.86 Å from a site of Sc, which in the perfect crystal has 6 neighbours at a mean 2.12 Å. A site of Sc, which in the perfect crystal has 6 neighbours at a mean 2.12 Å, is empty, with 5 O at 2.35 to 2.41 Å and 1 O at 2.65 Å from its middle. The host's other largest moves are O by 0.54 Å.", "nearest_atoms_Å": ["Be 1.48 0.21 1.12", "O 0.33 0.97 0.43", "O 2.09 -1.00 0.26", "O 2.40 0.99 2.24", "O -2.84 1.35 0.00", "O -0.36 1.19 -2.65", "O -0.07 -1.76 -2.23", "O -2.60 -1.62 0.43", "O -3.06 -1.33 -2.54"]}, "Bader_charges_and_volumes_in_r²SCAN": "Be +1.76 e and 1.7 Å³; the perfect host's O -1.40 e and 14.1 Å³; the perfect host's Sc +2.10 e and 8.6 Å³", "elastic_dipole_eV": {"r²SCAN": [10.4, 10.5, 10.2, -4.6, 0.3, 0.0], "HSE06": [11.6, 11.7, 11.4, -4.7, 0.0, 0.2], "PBEsol": [10.2, 10.4, 10.0, -4.2, 0.3, -0.1]}, "relaxation_volume_Å3": {"r²SCAN": 9.1, "HSE06": 10.1, "PBEsol": 9.1}, "relaxation_volume_with_the_Fermi_level_at_the_conduction_band_Å3": {"r²SCAN": 3.8, "HSE06": 4.9, "PBEsol": 5.2}}, "saddle": {"charge": -4, "net_spin_μB": 0, "structure_in_r²SCAN": {"point_group_within_0.1_Å": "1", "in_words": "One Be lies between the sites, with 3 O at 1.54 to 1.59 Å. One O has 1 Be at 1.54 Å and 2 Sc at 1.97 to 2.05 Å, and lies 0.62 Å from a site of O, which in the perfect crystal has 4 neighbours at a mean 2.12 Å. One Sc lies between the sites, with 3 O at 1.91 to 2.03 Å. A site of Sc, which in the perfect crystal has 6 neighbours at a mean 2.12 Å, is empty, with 5 O at 2.07 to 2.38 Å and 1 O at 2.69 Å from its middle. A site of Sc, which in the perfect crystal has 6 neighbours at a mean 2.12 Å, is empty, with 1 O at 1.77 Å and 5 O at 2.04 to 2.32 Å from its middle. A site of Sc, which in the perfect crystal has 6 neighbours at a mean 2.12 Å, is empty, with 6 O at 2.22 to 2.42 Å from its middle.", "nearest_atoms_Å": ["O 0.79 0.33 -0.36", "Sc -1.02 -0.46 -0.42", "Be 1.31 0.24 1.08", "O 0.30 0.54 2.22", "O 2.76 0.60 1.63", "O -2.56 0.52 -0.96", "O -2.23 -2.09 -0.34", "Sc 0.96 1.77 -1.81", "O 0.14 -2.18 -2.81", "O -0.15 0.65 -3.18", "O -2.57 0.05 1.73", "O -0.37 -2.06 1.60", "O -2.19 2.99 1.74", "O 2.45 -1.80 -0.65", "O -0.14 3.00 -0.55", "O 2.54 -2.23 2.20", "O -2.77 -1.85 -3.24"]}, "Bader_charges_and_volumes_in_r²SCAN": "Be +1.75 e and 1.6 Å³; O -1.50 e and 15.6 Å³; Sc +2.07 e and 10.5 Å³", "elastic_dipole_eV": {"r²SCAN": [15.6, 18.3, 6.8, -0.8, 0.2, 3.6], "HSE06": [17.3, 20.0, 8.8, -0.8, -0.2, 3.4], "PBEsol": [15.3, 17.5, 6.7, -0.7, 0.3, 3.5]}, "relaxation_volume_Å3": {"r²SCAN": 11.9, "HSE06": 13.5, "PBEsol": 11.8}, "relaxation_volume_with_the_Fermi_level_at_the_conduction_band_Å3": {"r²SCAN": 6.6, "HSE06": 8.3, "PBEsol": 7.9}}, "hop": {"largest_moves_between_its_ends": "Sc by (0.0, 0.5, 1.9) Å", "barrier_eV": {"r²SCAN": 2.35, "HSE06": 2.35, "PBEsol": 2.24}, "migration_dipole_eV": {"r²SCAN": [5.3, 8.0, -3.4, -0.8, 0.2, 3.6], "HSE06": [5.9, 8.5, -2.6, -0.8, -0.2, 3.4], "PBEsol": [5.2, 7.4, -3.4, -0.7, 0.3, 3.5]}, "migration_volume_Å3": {"r²SCAN": 2.9, "HSE06": 3.4, "PBEsol": 2.7}, "slopes_of_the_barrier": {"meV_per_%_of_biaxial_strain": {"(0 0 1)": {"r²SCAN": -164, "HSE06": -166, "PBEsol": -158}, "(0 1 0)": {"r²SCAN": 53, "HSE06": 42, "PBEsol": 51}, "(1 0 0)": {"r²SCAN": 2, "HSE06": -7, "PBEsol": 8}}, "meV_per_%_of_strain_under_uniaxial_stress": {"[1 1 0]": {"r²SCAN": -107, "HSE06": -106, "PBEsol": -104}, "[1 -1 0]": {"r²SCAN": -18, "HSE06": -21, "PBEsol": -16}, "[1 0 -1]": {"r²SCAN": 22, "HSE06": 13, "PBEsol": 23}, "[1 0 1]": {"r²SCAN": 18, "HSE06": 18, "PBEsol": 16}, "[0 1 -1]": {"r²SCAN": -9, "HSE06": -13, "PBEsol": -5}, "[0 1 1]": {"r²SCAN": 10, "HSE06": 8, "PBEsol": 11}}}, "classical_rates_with_an_assumed_prefactor_of_1e13_per_s": {"at_400_°C": {"log10_of_hops_per_s": {"r²SCAN": -4.6, "HSE06": -4.6, "PBEsol": -3.7}, "factor_at_1_GPa_of_pressure": {"r²SCAN": 0.73, "HSE06": 0.69, "PBEsol": 0.75}, "range_of_the_methods_in_decades": 0.9}}}, "agreement_of_the_methods": "Each of the defect's volumes and slopes has 3 methods. Of the 14 that aren't close to zero, they differ on the sign of 1 (the biaxial slope for the barrier on (1 0 0)), and their range is a median 21% of the largest size.", "series_in_r²SCAN": {"hydrostatic_pressure": {"volume_change_%": [-1.5, 0.0, 1.5], "pressure_GPa": [2.83, 0.0, -2.64], "lowest_form": {"mean_distance_from_Be_to_its_3_nearest_O_Å": [1.593, 1.598, 1.603], "mean_distance_from_an_empty_site_of_Sc_to_its_neighbours_Å": [2.392, 2.421, 2.449]}, "saddle": {"mean_distance_from_Be_to_its_3_nearest_O_Å": [1.558, 1.562, 1.567], "mean_distance_from_an_empty_site_of_Sc_to_its_neighbours_less_any_that_has_left_its_site_Å": [2.214, 2.234, 2.254]}, "barrier_eV": [2.399, 2.355, 2.3]}, "biaxial_strain_on_(0 0 1)_unless_another_is_named": {"strain_%": [-2.0, -1.0, 0.0, 1.0, 2.0], "stress_GPa": [-6.42, -3.11, 0.0, 2.92, 5.64], "volume_change_per_unit_strain": 1.1, "lowest_form": {"plane": ["(0 1 0)", "(0 1 0)", null, "(0 0 1)", "(0 0 1)"], "mean_distance_from_Be_to_its_3_nearest_O_Å": [1.592, 1.595, 1.598, 1.601, 1.605], "mean_distance_from_an_empty_site_of_Sc_to_its_neighbours_Å": [2.376, 2.398, 2.421, 2.442, 2.464]}, "saddle": {"plane": ["(0 1 0)", "(0 1 0)", null, "(0 0 1)", "(0 0 1)"], "mean_distance_from_Be_to_its_3_nearest_O_Å": [1.547, 1.555, 1.562, 1.566, 1.569], "mean_distance_from_an_empty_site_of_Sc_to_its_neighbours_less_any_that_has_left_its_site_Å": [2.207, 2.22, 2.234, 2.246, 2.259]}, "barrier_eV": [2.22, 2.295, 2.355, 2.196, 2.04]}, "uniaxial_stress_along_[1 1 0]_unless_another_is_named": {"strain_%": [-1.0, 0.0, 1.0], "stress_GPa": [-2.34, 0.0, 2.25], "volume_change_per_unit_strain": 0.42, "lowest_form": {"direction": ["[0 1 1]", null, "[0 1 -1]"], "mean_distance_from_Be_to_its_3_nearest_O_Å": [1.594, 1.598, 1.598], "mean_distance_from_an_empty_site_of_Sc_to_its_neighbours_Å": [2.415, 2.421, 2.43]}, "saddle": {"direction": ["[1 0 -1]", null, "[1 1 0]"], "mean_distance_from_Be_to_its_3_nearest_O_Å": [1.562, 1.562, 1.564], "mean_distance_from_an_empty_site_of_Sc_to_its_neighbours_less_any_that_has_left_its_site_Å": [2.227, 2.234, 2.239]}, "barrier_eV": [2.38, 2.355, 2.302]}}, "run_times": ["r²SCAN relaxation and search for lower states of the perfect supercell, in the DFT code (160 atoms): 311 s on 8 vCPUs (AMD EPYC).", "r²SCAN relaxation and search for lower states, in the DFT code (159 atoms): 532 s on 8 vCPUs (AMD EPYC 9755).", "r²SCAN relaxations and searches for lower states under strain of the perfect supercell, in the DFT code, 7 runs (160 atoms): 413 to 1,122 s each on 8 vCPUs (AMD EPYC).", "r²SCAN relaxations and searches for lower states under strain, in the DFT code (159 atoms): 3,046 s on 8 vCPUs (AMD EPYC 9755).", "r²SCAN saddle search and search for lower states, in the DFT code (159 atoms): 1,206 s on 8 vCPUs (AMD EPYC 9755).", "r²SCAN saddle searches and searches for lower states under strain, in the DFT code (159 atoms): 4,314 s on 8 vCPUs (AMD EPYC 9755).", "HSE06 relaxation and search for lower states of the perfect supercell, in the DFT code (160 atoms): 33 s on one H200.", "HSE06 relaxation and search for lower states, in the DFT code (159 atoms): 37 s on one H100.", "HSE06 saddle search and search for lower states, in the DFT code (159 atoms): 53 s on one H100.", "PBEsol relaxation and search for lower states of the perfect supercell, in the DFT code (160 atoms): 114 s on 8 vCPUs (AMD EPYC).", "PBEsol relaxation and search for lower states, in the DFT code (159 atoms): 163 s on 8 vCPUs (AMD EPYC 9755).", "PBEsol saddle search and search for lower states, in the DFT code (159 atoms): 201 s on 8 vCPUs (AMD EPYC 9755)."]}